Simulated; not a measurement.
{"formula": "AgAlS2", "space_group": "R-3m", "property": "lattice thermal conductivity", "of": {"temperature_K": 600}, "method": {"name": "the phonons' Boltzmann equation with three-phonon, four-phonon and isotope scattering, and wave-like tunnelling between branches, on forces from r²SCAN", "program": "The DFT code, phono3py 4.13 and FourPhonon 1.3, with our own scripts for the force constants", "known_error": "In our tests near 300 K, some in PBEsol, crystals that were too anharmonic for this method or had imaginary modes came out at 0.3 to 4 times the measured value."}, "notes": ["The crystal is taken as perfectly ordered, and any mixing of its elements on one kind of site, as in a solid solution, would usually lower the conductivity, and greatly if their masses differ widely.", "Wavevectors q are in the reciprocal axes of the conventional cell.", "The remaining notes are on the crystal's structure and ground state.", "r²SCAN puts Cu's and Ag's filled d levels too high, so such a compound's gap is typically 0.6 to 1.1 eV too narrow, and can close."], "caution": "Some of these results are doubtful; see the notes after them.", "values": {"conductivity_W_per_m_K": null}, "structure": {"cell": {"a": 3.53, "c": 21.859}, "sites": [["Ag", "3a", 0, 0, 0], ["Al", "3b", 0, 0, 0.5], ["S", "6c", 0, 0, 0.108]], "relaxed_in": "r²SCAN", "starting_structure": "a calculated one from the Alexandria database"}, "ground_state": {"method": "r²SCAN", "program": "dft", "energy_above_hull_meV_per_atom": 57, "magnetic_order": "none"}, "notes_on_the_results": {"notes": ["The conductivity isn't settled, since at 600 K the calculated widths of its phonons are on average 18.0% of their frequencies, counting none as over 100%, and we trust this perturbation theory only up to 8%. Without four-phonon scattering, whose calculated rates are unsure once they are so high, the mean width would be 2.9%. The fitted force constants give no imaginary phonon.", "The solution itself came to 3.43 W/(m K), as a mean over directions. That and the figures below may be far off, and count as no values. In our tests, crystals that were too anharmonic mostly came out at 0.4 to 0.9 times their measured conductivities, but CuI at 4 times. The force constants were fitted to the forces in 108 randomly displaced supercells, with Born charges found by perturbation theory with r²SCAN.", "By direction, the solution came to 3.62 W/(m K) in the plane of a and b, and 3.06 along c.", "The heat capacity is 2.04 MJ/(m³ K). In displacements as large as classical thermal motion's, the cubic forces are 24% of the harmonic ones. The strongest bonds set that figure, which says little of a loosely held atom. Over all the modes, most of which carry little heat, the phonons' widths are on average 18.0% of their frequencies, and would be 2.9% without four-phonon scattering. Four-phonon collisions make 27% of the scattering of those that carry the heat.", "Half of the heat is carried by phonons below 119 cm⁻¹, and nine tenths below 257, in a spectrum that reaches 495. Half is carried by free paths of over 6.2 nm, in modes that hold 5.1% of the heat capacity. Half is carried by phonons that are faster than 3.6 km/s, and half by those that live longer than 1.7 ps. These medians follow whichever modes still carry the heat, so more scattering can raise them.", "By frequency, in steps of 50 cm⁻¹ from zero, the shares of the heat are 11, 25, 28, 14, 11, 5 and 2%, with 4% above 350. By branch, counted from the lowest at each wavevector, the first 6 carry 5, 2, 30, 24, 23 and 4%, and the other 6 together 12%.", "These are the 8 modes with the largest shares of the heat on this mesh of 3,969 wavevectors, each with its number of equivalent wavevectors, its frequency, speed and lifetime, and their joint share: branch 3 at q = (0, 1/21, 1/3), ×6, 42 cm⁻¹, 7.7 km/s, 5.3 ps, 1.2%; branch 3 at q = (0, 0, 1/3), ×2, 41 cm⁻¹, 8.0 km/s, 12 ps, 1.2%; branch 1 at q = (1/21, 0, 0), ×6, 5 cm⁻¹, 1.4 km/s, 140 ps, 1.2%; branch 1 at q = (0, 1/21, 1/3), ×6, 19 cm⁻¹, 2.9 km/s, 24 ps, 0.8%; branch 4 at q = (1/21, 1/21, 4/3), ×12, 70 cm⁻¹, 6.6 km/s, 3.3 ps, 0.8%; branch 3 at q = (1/7, 1/21, 1/3), ×12, 52 cm⁻¹, 5.1 km/s, 4.4 ps, 0.6%; branch 1 at q = (1/21, 0, 1/3), ×6, 16 cm⁻¹, 2.6 km/s, 22 ps, 0.6%; branch 2 at q = (1/21, 0, 0), ×6, 16 cm⁻¹, 2.8 km/s, 15 ps, 0.5%. The modes nearest Γ also stand for the longer waves that the mesh misses, so their shares, and those of the lowest frequencies, depend on the mesh. The four-phonon rates are sampled at random, so the lifetime and share of a mode that is scattered mostly that way can be far off.", "It would be 113% higher without four-phonon scattering, the same with one isotope of each element, and 1% higher by relaxation times. The rise without four-phonon scattering is more than those collisions' share suggests, partly since it rests on modes with little other scattering, which are sampled coarsely. Tunnelling between modes gives 8% of it, or 0.26 W/(m K), which is left out of the shares of the heat above. Our own correction for the longest sound waves, which phono3py's mesh samples poorly, gives 2% of the conductivity. In grains of 100 nm, whose walls scatter every phonon, it is 3.13 W/(m K), or 91% as much. That includes 0.26 W/(m K) of tunnelling, which was calculated again with the walls' scattering added to the modes' widths. Of the heat in those grains, tunnelling aside, half is carried below 125 cm⁻¹ and nine tenths below 266, and the lowest three branches carry 34%. With tunnelling, the conductivity within such a grain is 3.35 W/(m K) along a, 3.35 along b and 2.70 along c. Tunnelling isn't calculated again for the mean values without four-phonon scattering and with one isotope of each element, but is held at 0.26 W/(m K).", "By the fitted force constants, the lowest optical mode at Γ is 66 cm⁻¹, moving the atoms mostly perpendicular to c, with 46% of its kinetic energy on Ag, 35% on S and 20% on Al; and the lowest mode of the waves that double the cell, at q = (0, 0, 3/2), is 17 cm⁻¹, moving the atoms mostly perpendicular to c, with 69% of its kinetic energy on S and 31% on Al. Under 40 cm⁻¹ the fit can be off by tens of cm⁻¹, and can hide a weak instability. A mode can be low because its atoms are heavy, so these shares needn't show which atom is held most loosely.", "At 600 K its phonons are strongly damped. Heat then also shifts their frequencies, which is left out, and can change the value by a third or more.", "In its harmonic spectrum, by frozen waves, a mode at Γ or on the zone's boundary is too soft, beside the calculation's noise, to be sure of its frequency or that it's real.", "The remaining notes are on the crystal's structure and ground state.", "The crystal lies 57 meV per atom above another structure of this formula, a measured one (COD 1509153) in space group I-42d."]}, "run_times": {"this_property": ["Drawing of randomly displaced supercells: 1 s on 4 vCPUs (AMD EPYC).", "r²SCAN single point, 106 runs: from 7 s (20 atoms, 12 k-points) to 49 s (32 atoms, 12 k-points) on 4 vCPUs, summing to 31 min.", "r²SCAN single point, 6 runs: from 6 s (28 atoms, 20 k-points) to 13 s (32 atoms, 24 k-points) on 16 vCPUs (AMD EPYC), summing to 61 s.", "r²SCAN DFPT permittivity and Born charges with their ground state (4 atoms, 242 k-points, further k-points of its own for the field's response): 49 s on 4 vCPUs (Intel Xeon).", "phono3py and FourPhonon, phonon Boltzmann transport with three-phonon scattering and randomly sampled four-phonon processes, after a fit of force constants to given forces (4 atoms, 3,969 three-phonon q-points): 5.3 min on 16 vCPUs (AMD EPYC).", "Together these used 3.8 vCPU-hours."]}}